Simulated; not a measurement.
{"material": "I4/mcm W₂B(101) on Pm-3m PdCu₃(100)", "family": "joints between two conductors", "design": {"substrate": "PdCu3", "film": "W2B", "fit": 1}, "method": "One abrupt interface between two stoichiometric slabs in vacuum, at 0 K, with the film strained to the substrate. Indices are on the axes of each space group's standard setting. Each crystal was relaxed beforehand in r²SCAN+rVV10 in VASP. The learned potential PET-MAD ranked its faces and endings, and with D3 chose the arrangement, and but for magnetic metals and some other magnets set the film's thinning and inner displacements and each slab's far face, which DFT holds as they are. r²SCAN+rVV10 in our DFT code (PAW, 480 eV, dipole correction) relaxed up to 6 Å on each side of the interface, and the same atoms of each slab alone, for up to three pairs of endings. The values are those of the pair with the highest work of separation less the cost of its two cuts, which is the potential's less what the bare slabs gain in DFT.", "check_against_measurements": {"summary": "The works were compared with published values for 30 pairs. The 6 pairs of solid elements, whose values rest on estimated surface energies, were 0.27 J/m² off (root mean square), but the 24 of a metal on a carbide, nitride or boride, mostly measured as liquid drops and then raised by 28% (the median by which the solid metals' calculated surface energies exceed their liquids' measured surface tensions), were 1.3 J/m² too high on average, and their differences hardly beat predicting none (1.15 against 1.26 J/m²). The work functions of 41 faces, nearly all of elements, were 0.31 eV off, and 0.11 eV too low on average. Works between other compounds, and the distance, are unchecked. About a fifth of the library was added after this comparison: most of its magnets, ordered alloys and semimetals, every crystal of over 24 atoms, and those with Pr, Nd or a noble gas.", "properties": {"work of separation": {"bar": "missed, with an error in a change of 1.18 J/m², against a bar of 0.45 and 1.44 for predicting no change", "least_change_taken_as_resolved": "1.45 J/m²"}, "contact potential": {"bar": "missed, with an error in a change of 0.41 eV, against a bar of 0.30 and 0.82 for predicting no change", "least_change_taken_as_resolved": "0.45 eV"}}}, "warnings": ["Nothing tests how far the two crystals would react in time, or whether this interface could be grown. Other faces, endings or oxygen contents can give very different values."], "substrate": {"formula": "PdCu3", "space_group": "Pm-3m", "lattice_lengths_A": [3.665, 3.665, 3.665], "face": "(100)", "cells_in_the_ending": 1, "outer_planes_before_relaxing": "PdCu, Cu₂ at 1.8 Å", "on_the_relaxed_bare_face": "each element's outermost atom lies at a depth of 0.0 Å for Pd and 0.1 Å for Cu", "bare_work_function_eV": 4.95}, "film": {"formula": "W2B", "space_group": "I4/mcm", "lattice_lengths_A": [5.542, 5.542, 4.753], "face": "(101)", "cells_in_the_ending": 1, "outer_planes_before_relaxing": "WB, W at 0.6 Å, WB at 1.9 Å, W at 2.4 Å", "on_the_relaxed_bare_face": "each element's outermost atom lies at a depth of 0.0 Å for W and 0.0 Å for B", "note": "The lattice lengths are the unstrained crystal's, and the bare levels the strained film's.", "bare_work_function_eV": 4.46}, "fit": "4 cells of W₂B(101) on 6 of PdCu₃(100), with [10-1] along [010], in 80.6 Å² and 180 atoms; the film is strained by +0.4% and −0.8% in the plane and +0.3% along its normal", "values": {"work_of_separation_J_per_m2": 4.16, "shortest_distance_across_A": 2.14, "contact_potential_eV": -0.5}, "standard_errors": {"work_of_separation_J_per_m2": 0.01, "contact_potential_eV": 0.15, "shortest_distance_across_A": 0.04}, "definitions": {"work_of_separation_J_per_m2": "The energy to part the interface into two relaxed slabs, with the film still strained.", "shortest_distance_across_A": "The shortest distance between an atom of the substrate and one of the film.", "contact_potential_eV": "The film's work function less the substrate's, on the bare faces that join.", "standard_errors": "Rough allowances for tied endings, a field in a slab, charge in r²SCAN's bands or a semimetal's gap on the k-mesh. They aren't statistical, and leave out the method's own error."}, "search": ["the learned potential PET-MAD, with D3's dispersion, relaxed 32 placings of 2 pairs of endings, and has a work of separation of 4.24 J/m² for this one", "PdCu₃ ends, before relaxing and in one cell of its face, in PdCu, Cu₂ at 1.8 Å", "W₂B ends, before relaxing and in one cell of its face, in WB, W at 0.6 Å, WB at 1.9 Å, W at 2.4 Å"], "other_endings": ["in the same DFT with PdCu₃ ending in Cu₂, PdCu at 1.8 Å, which ranks 0.03 J/m² behind: contact potential −0.19 eV and work of separation 4.14 J/m², with a bare work function of 4.65 eV for PdCu₃ and B–Cu nearest across (its joined cell's furthest atom, of Cu, moved 2.02 Å; less sure, for a rearranged joined cell)", "another pair of endings ties with the first, in this ranking or in the potential's alone, so its values could have come first"], "bonding": "shortest distance across 2.14 Å (B–Pd, the film's atom first); contacts within 1.17 times their covalent radii and 0.7 Å of both atoms' shortest: B–Pd 3.7 per nm² at 2.14–2.25 Å, W–Cu 11.2 per nm² at 2.45–3.02 Å, W–Pd 17.4 per nm² at 2.62–3.22 Å", "structure": {"cell_A": [[7.33, 0.0, 0.0], [0.0, 10.996, 0.0], [0.0, 0.0, 40.32]], "symbols": "Cu Cu Pd Cu Cu Cu Pd Cu Cu Cu Pd Cu Cu Cu Pd Cu Cu Cu Pd Cu Cu Cu Pd Cu Cu Cu Pd Cu Cu Cu Pd Cu Cu Cu Pd Cu Cu Cu Pd Cu Cu Cu Pd Cu Cu Cu Pd Cu Cu Cu Pd Cu Cu Cu Pd Cu Cu Cu Pd Cu Cu Cu Pd Cu Cu Cu Pd Cu Cu Cu Pd Cu Cu Cu Pd Cu Cu Cu Pd Cu Cu Cu Pd Cu Cu Cu Pd Cu Cu Cu Pd Cu Cu Cu Pd Cu W B W W B W W B W W B W W B W W B W W B W W B W W B W W B W W B W W B W W B W W B W W B W W B W W B W W B W W B W W B W W B W W B W W B W W B W W B W W B W W B W W B W", "substrate_atoms": 96, "positions_from_the_learned_potential_A": [[7.33, 1.83, 7.29], [1.83, 10.99, 7.29], [7.33, 10.99, 9.05], [1.83, 1.83, 9.06], [7.32, 1.83, 10.88], [1.83, 10.99, 10.88], [0.0, 0.0, 12.69], [1.83, 1.83, 12.69], [0.0, 1.83, 14.52], [1.83, 0.0, 14.52], [0.02, 0.0, 16.33], [1.83, 1.83, 16.33], [7.32, 1.8, 18.17], [1.82, 0.03, 18.2], [7.24, 10.9, 20.18], [1.85, 1.92, 19.8], [7.33, 5.5, 7.29], [1.83, 3.66, 7.29], [7.33, 3.66, 9.05], [1.83, 5.5, 9.06], [7.32, 5.5, 10.88], [1.83, 3.66, 10.88], [0.0, 3.67, 12.69], [1.83, 5.5, 12.69], [0.0, 5.5, 14.52], [1.83, 3.67, 14.52], [7.32, 3.65, 16.36], [1.83, 5.5, 16.33], [7.26, 5.53, 18.09], [1.9, 3.65, 18.06], [0.07, 3.68, 19.88], [1.77, 5.53, 19.58], [7.33, 9.16, 7.29], [1.83, 7.33, 7.29], [7.33, 7.33, 9.05], [1.83, 9.16, 9.06], [7.32, 9.16, 10.88], [1.83, 7.33, 10.88], [0.0, 7.33, 12.69], [1.83, 9.16, 12.69], [0.0, 9.16, 14.52], [1.83, 7.33, 14.52], [0.0, 7.34, 16.31], [1.83, 9.17, 16.28], [0.11, 9.15, 18.12], [1.82, 7.37, 18.14], [7.24, 7.3, 20.36], [1.85, 9.14, 19.88], [3.66, 1.83, 7.29], [5.49, 10.99, 7.29], [3.66, 10.99, 9.05], [5.49, 1.83, 9.06], [3.66, 1.83, 10.88], [5.5, 10.99, 10.88], [3.67, 0.0, 12.69], [5.5, 1.83, 12.69], [3.67, 1.83, 14.52], [5.5, 0.0, 14.52], [3.66, 0.02, 16.34], [5.5, 1.84, 16.31], [3.66, 1.86, 18.17], [5.53, 0.1, 18.09], [3.76, 10.93, 20.0], [5.46, 1.86, 19.88], [3.66, 5.5, 7.29], [5.49, 3.66, 7.29], [3.66, 3.66, 9.05], [5.49, 5.5, 9.06], [3.66, 5.5, 10.88], [5.5, 3.66, 10.88], [3.67, 3.67, 12.69], [5.5, 5.5, 12.69], [3.67, 5.5, 14.52], [5.5, 3.67, 14.52], [3.68, 3.66, 16.31], [5.49, 5.48, 16.29], [3.7, 5.48, 18.16], [5.43, 3.65, 18.16], [3.47, 3.84, 20.4], [5.5, 5.42, 19.9], [3.66, 9.16, 7.29], [5.49, 7.33, 7.29], [3.66, 7.33, 9.05], [5.49, 9.16, 9.06], [3.66, 9.16, 10.88], [5.5, 7.33, 10.88], [3.67, 7.33, 12.69], [5.5, 9.16, 12.69], [3.67, 9.16, 14.52], [5.5, 7.33, 14.52], [3.67, 7.31, 16.33], [5.5, 9.16, 16.38], [3.56, 9.15, 18.07], [5.51, 7.21, 18.11], [3.75, 7.38, 20.11], [5.51, 9.14, 19.41], [3.17, 9.04, 33.03], [1.67, 10.75, 32.96], [3.82, 0.74, 32.64], [1.59, 1.59, 31.49], [0.11, 10.73, 31.03], [2.29, 9.82, 30.8], [3.73, 0.67, 29.58], [5.91, 10.75, 29.32], [0.76, 0.69, 29.01], [2.21, 9.83, 27.78], [4.37, 10.75, 27.49], [2.88, 1.58, 27.21], [0.67, 0.67, 25.98], [2.89, 10.75, 25.73], [5.03, 0.7, 25.39], [2.77, 1.55, 24.2], [1.2, 10.74, 23.85], [3.46, 9.86, 23.59], [4.99, 0.68, 22.33], [7.22, 10.78, 22.34], [2.02, 0.63, 21.89], [3.17, 3.54, 33.03], [1.67, 5.25, 32.96], [3.82, 6.24, 32.64], [1.59, 7.09, 31.49], [0.11, 5.23, 31.03], [2.29, 4.33, 30.8], [3.73, 6.17, 29.58], [5.91, 5.25, 29.32], [0.76, 6.19, 29.01], [2.21, 4.33, 27.78], [4.37, 5.26, 27.49], [2.88, 7.07, 27.21], [0.67, 6.17, 25.97], [2.88, 5.24, 25.71], [5.02, 6.19, 25.38], [2.76, 7.05, 24.2], [1.21, 5.22, 23.83], [3.47, 4.36, 23.54], [4.95, 6.18, 22.32], [7.24, 5.26, 22.2], [2.02, 6.24, 21.9], [6.84, 0.79, 33.03], [5.33, 2.5, 32.96], [0.16, 3.49, 32.64], [5.25, 4.34, 31.49], [3.77, 2.48, 31.03], [5.96, 1.58, 30.8], [0.07, 3.42, 29.58], [2.25, 2.5, 29.32], [4.42, 3.44, 29.01], [5.87, 1.58, 27.78], [0.71, 2.51, 27.49], [6.54, 4.32, 27.21], [4.34, 3.42, 25.96], [6.56, 2.5, 25.74], [1.37, 3.44, 25.39], [6.44, 4.3, 24.21], [4.88, 2.49, 23.82], [7.16, 1.64, 23.6], [1.28, 3.44, 22.3], [3.58, 2.47, 22.23], [5.72, 3.46, 21.89], [6.84, 6.29, 33.03], [5.33, 8.0, 32.96], [0.16, 8.99, 32.64], [5.25, 9.84, 31.49], [3.77, 7.98, 31.03], [5.96, 7.07, 30.8], [0.07, 8.92, 29.58], [2.25, 8.0, 29.32], [4.42, 8.94, 29.01], [5.87, 7.08, 27.78], [0.71, 8.0, 27.49], [6.54, 9.82, 27.21], [4.34, 8.92, 25.97], [6.55, 7.99, 25.72], [1.36, 8.94, 25.39], [6.41, 9.79, 24.22], [4.87, 7.98, 23.8], [7.11, 7.1, 23.54], [1.24, 8.95, 22.34], [3.56, 8.03, 22.27], [5.62, 9.04, 21.85]], "relaxed_positions_A": [[7.33, 1.83, 7.29], [1.83, 10.99, 7.29], [7.33, 10.99, 9.05], [1.83, 1.83, 9.06], [7.32, 1.83, 10.88], [1.83, 10.99, 10.88], [0.0, 0.0, 12.69], [1.83, 1.83, 12.69], [0.0, 1.83, 14.52], [1.83, 0.0, 14.52], [0.01, 0.0, 16.34], [1.83, 1.83, 16.35], [7.31, 1.83, 18.19], [1.79, 0.03, 18.22], [7.21, 10.95, 20.26], [1.83, 1.9, 19.82], [7.33, 5.5, 7.29], [1.83, 3.66, 7.29], [7.33, 3.66, 9.05], [1.83, 5.5, 9.06], [7.32, 5.5, 10.88], [1.83, 3.66, 10.88], [0.0, 3.67, 12.69], [1.83, 5.5, 12.69], [0.0, 5.5, 14.52], [1.83, 3.67, 14.52], [7.33, 3.66, 16.36], [1.83, 5.51, 16.37], [7.25, 5.53, 18.12], [1.9, 3.65, 18.1], [0.07, 3.71, 19.94], [1.8, 5.53, 19.6], [7.33, 9.16, 7.29], [1.83, 7.33, 7.29], [7.33, 7.33, 9.05], [1.83, 9.16, 9.06], [7.32, 9.16, 10.88], [1.83, 7.33, 10.88], [0.0, 7.33, 12.69], [1.83, 9.16, 12.69], [0.0, 9.16, 14.52], [1.83, 7.33, 14.52], [-0.0, 7.34, 16.34], [1.83, 9.17, 16.31], [0.1, 9.16, 18.16], [1.82, 7.38, 18.17], [7.26, 7.3, 20.4], [1.82, 9.17, 19.92], [3.66, 1.83, 7.29], [5.49, 10.99, 7.29], [3.66, 10.99, 9.05], [5.49, 1.83, 9.06], [3.66, 1.83, 10.88], [5.5, 10.99, 10.88], [3.67, 0.0, 12.69], [5.5, 1.83, 12.69], [3.67, 1.83, 14.52], [5.5, 0.0, 14.52], [3.65, 0.01, 16.36], [5.5, 1.85, 16.32], [3.67, 1.86, 18.19], [5.54, 0.1, 18.12], [3.74, 10.93, 20.0], [5.46, 1.86, 19.92], [3.66, 5.5, 7.29], [5.49, 3.66, 7.29], [3.66, 3.66, 9.05], [5.49, 5.5, 9.06], [3.66, 5.5, 10.88], [5.5, 3.66, 10.88], [3.67, 3.67, 12.69], [5.5, 5.5, 12.69], [3.67, 5.5, 14.52], [5.5, 3.67, 14.52], [3.68, 3.67, 16.33], [5.49, 5.48, 16.32], [3.71, 5.48, 18.2], [5.44, 3.65, 18.2], [3.44, 3.79, 20.5], [5.47, 5.43, 19.95], [3.66, 9.16, 7.29], [5.49, 7.33, 7.29], [3.66, 7.33, 9.05], [5.49, 9.16, 9.06], [3.66, 9.16, 10.88], [5.5, 7.33, 10.88], [3.67, 7.33, 12.69], [5.5, 9.16, 12.69], [3.67, 9.16, 14.52], [5.5, 7.33, 14.52], [3.66, 7.31, 16.35], [5.5, 9.16, 16.41], [3.56, 9.15, 18.11], [5.5, 7.22, 18.16], [3.72, 7.39, 20.18], [5.51, 9.15, 19.46], [3.2, 9.02, 33.09], [1.7, 10.73, 33.03], [3.86, 0.73, 32.7], [1.62, 1.57, 31.55], [0.14, 10.71, 31.09], [2.33, 9.8, 30.87], [3.77, 0.65, 29.64], [5.94, 10.73, 29.38], [0.79, 0.67, 29.07], [2.24, 9.81, 27.84], [4.41, 10.73, 27.56], [2.91, 1.56, 27.27], [0.71, 0.67, 26.03], [2.92, 10.74, 25.8], [5.06, 0.7, 25.44], [2.79, 1.53, 24.27], [1.21, 10.72, 23.89], [3.48, 9.85, 23.65], [4.99, 0.67, 22.38], [7.24, 10.76, 22.39], [2.05, 0.63, 21.94], [3.2, 3.52, 33.09], [1.7, 5.23, 33.03], [3.86, 6.22, 32.7], [1.62, 7.07, 31.55], [0.14, 5.21, 31.09], [2.33, 4.31, 30.87], [3.77, 6.15, 29.64], [5.94, 5.23, 29.38], [0.79, 6.17, 29.07], [2.24, 4.31, 27.84], [4.41, 5.24, 27.56], [2.91, 7.05, 27.27], [0.71, 6.17, 26.02], [2.9, 5.24, 25.77], [5.05, 6.19, 25.43], [2.79, 7.03, 24.25], [1.25, 5.21, 23.91], [3.49, 4.34, 23.61], [4.98, 6.17, 22.38], [7.24, 5.25, 22.2], [2.03, 6.19, 21.94], [6.87, 0.77, 33.09], [5.36, 2.49, 33.03], [0.19, 3.47, 32.7], [5.28, 4.32, 31.55], [3.8, 2.46, 31.09], [5.99, 1.56, 30.87], [0.1, 3.4, 29.64], [2.28, 2.48, 29.38], [4.45, 3.42, 29.07], [5.9, 1.56, 27.84], [0.74, 2.49, 27.56], [6.57, 4.31, 27.27], [4.37, 3.42, 26.02], [6.58, 2.5, 25.79], [1.39, 3.44, 25.45], [6.47, 4.29, 24.24], [4.89, 2.47, 23.87], [7.16, 1.61, 23.65], [1.31, 3.42, 22.38], [3.59, 2.46, 22.31], [5.73, 3.43, 21.94], [6.87, 6.27, 33.09], [5.36, 7.98, 33.03], [0.19, 8.97, 32.7], [5.28, 9.82, 31.55], [3.8, 7.96, 31.09], [5.99, 7.05, 30.87], [0.1, 8.9, 29.64], [2.28, 7.98, 29.38], [4.45, 8.92, 29.07], [5.9, 7.06, 27.84], [0.74, 7.98, 27.56], [6.57, 9.8, 27.27], [4.37, 8.91, 26.02], [6.58, 7.98, 25.79], [1.38, 8.94, 25.44], [6.44, 9.77, 24.27], [4.89, 7.97, 23.86], [7.15, 7.08, 23.59], [1.29, 8.93, 22.4], [3.57, 8.02, 22.31], [5.63, 9.01, 21.9]], "largest_force_eV_per_A": 0.039}, "run_times": ["structure search with the learned potential PET-MAD and D3 (180 atoms): 458 s on 16 vCPUs (AMD EPYC).", "r²SCAN+rVV10 relaxation of a slab in our DFT code, 5 runs (84 to 180 atoms): 112 to 725 s each on 16 vCPUs (Intel Xeon).", "r²SCAN+rVV10 single point of a slab in our DFT code, 2 runs (180 atoms): 439 to 722 s each on 60 vCPUs (Intel Xeon).", "r²SCAN+rVV10 single point of a slab in our DFT code, 3 runs (84 to 96 atoms): 89 to 468 s each on 16 vCPUs (Intel Xeon)."]}